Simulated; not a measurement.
{"material": "amorphous B₀.₇Hf₀.₃O₁.₆₅ on 4H-SiC", "family": "amorphous insulators on GaN and silicon carbide", "design": {"channel": "4H-SiC", "host": "B", "guest": "Hf", "share": 0.3, "nitrogen": 0}, "what": "one periodic stack of amorphous B₀.₇Hf₀.₃O₁.₆₅ and 4H-SiC(0001), with two interfaces", "formula": "Hf12B28C120H24O78Si120", "method": "Quenched from the melt with the learned potential PET-MAD, and partly relaxed in r²SCAN with the channel's inner planes held. The barriers use this stack's line-up, HSE06 edges for the channel, and dielectric-dependent PBE0 edges for the vibrating glass. The channel is two mirrored halves, whose backs are capped with hydrogen and face each other across a gap.", "check_against_measurements": {"summary": "Barriers for holes were compared with 18 photoemission values from three groups, mostly of simple oxides on GaN. A change of insulator within one group's values was 0.63 eV off, against 1.03 eV for predicting no change, but among the metal oxides alone it was hardly better than predicting no change. Barriers for electrons failed the same check (1.6 eV off, no better than no change), and oxynitrides, the interface's own dipole and the other properties are unchecked.", "properties": {"barrier for holes": {"bar": "missed, with an error in a change of 0.63 eV, where 0.5 was allowed and predicting no change gives 1.03", "least_change_taken_as_resolved": "0.65 eV"}}, "failed": {"barrier for electrons": "an error in a change of 1.63 eV, against a bar of 0.50 and 1.60 for predicting no change"}}, "known_limit": "Against 12 measured cases on GaN and SiC, ten of this method's conduction edges were within about 0.8 eV, as often high as low. MgO's was about 3 eV too low, and that of an oxide of Al and Ti 1.5 eV too high. So a change in the barrier for electrons between insulators was no better than predicting none.", "caveats": ["By our own rule, a cell is partly crystallised if its cations' strongest Bragg peak is over half a perfect crystal's. Glassy ones have 0.15 to 0.4 of it, and some lie between.", "The hybrid's gaps of these glasses can miss those of real films by about 2 eV either way. Silica's is 9.9 eV against a measured 8.9 (Afanas'ev and Stesmans, 2000), and MgO's barriers on GaN are 2.3 eV for holes and 0.1 for electrons, against a measured 1.2 and 2.8 (Supardan and colleagues, 2019)."], "quench_ps": 13.8, "partly_crystallised": false, "strongest_bragg_peak_of_the_cations": 0.246, "barriers_ev": {"electrons": 3.262, "holes": 1.991}, "r2scan_gap_at_one_k_point_ev": 2.105, "largest_force_left_ev_angstrom": 0.04, "structure_from_learned_potential": {"lattice_angstrom": [[9.228, 5.328, 0.0], [-9.228, 5.328, 0.0], [0.0, 0.0, 44.577]], "sites_fractional": [["Si", 0.9975, 0.5001, 0.6136], ["Si", 0.1596, 0.829, 0.6159], ["Si", 0.9967, 0.9985, 0.6165], ["Si", 0.1636, 0.3359, 0.6156], ["Si", 0.3303, 0.6649, 0.6153], ["Si", 0.3295, 0.1689, 0.6173], ["Si", 0.4972, 0.4993, 0.6144], ["Si", 0.6647, 0.831, 0.6162], ["Si", 0.4974, 0.9996, 0.6078], ["Si", 0.6661, 0.3407, 0.6155], ["Si", 0.826, 0.6591, 0.6153], ["Si", 0.8326, 0.1678, 0.6157], ["C", 0.166, 0.6675, 0.6008], ["C", 0.3288, 0.9995, 0.6025], ["C", 0.1636, 0.1668, 0.6021], ["C", 0.3305, 0.4997, 0.6004], ["C", 0.4985, 0.8331, 0.6009], ["C", 0.4962, 0.3311, 0.6012], ["C", 0.6646, 0.6663, 0.6004], ["C", 0.8304, 0.9995, 0.602], ["C", 0.6645, 0.1693, 0.6021], ["C", 0.8314, 0.4988, 0.5995], ["C", 0.9946, 0.8301, 0.6019], ["C", 0.9971, 0.3325, 0.6005], ["Si", 0.1663, 0.6666, 0.5584], ["Si", 0.3318, 0.0, 0.5582], ["Si", 0.1662, 0.1672, 0.5591], ["Si", 0.3324, 0.4995, 0.5584], ["Si", 0.4999, 0.8326, 0.5578], ["Si", 0.499, 0.3331, 0.5587], ["Si", 0.6668, 0.6668, 0.5585], ["Si", 0.8333, 0.9998, 0.559], ["Si", 0.6671, 0.168, 0.5581], ["Si", 0.8329, 0.5001, 0.5579], ["Si", 0.9983, 0.8322, 0.559], ["Si", 0.9999, 0.333, 0.5584], ["C", 0.1667, 0.5, 0.5443], ["C", 0.3333, 0.8333, 0.5443], ["C", 0.1667, 1.0, 0.5443], ["C", 0.3333, 0.3333, 0.5443], ["C", 0.5, 0.6667, 0.5443], ["C", 0.5, 0.1667, 0.5443], ["C", 0.6667, 0.5, 0.5443], ["C", 0.8333, 0.8333, 0.5443], ["C", 0.6667, 1.0, 0.5443], ["C", 0.8333, 0.3333, 0.5443], ["C", 0.0, 0.6667, 0.5443], ["C", 0.0, 0.1667, 0.5443], ["Si", 0.1667, 0.5, 0.5018], ["Si", 0.3333, 0.8333, 0.5018], ["Si", 0.1667, 1.0, 0.5018], ["Si", 0.3333, 0.3333, 0.5018], ["Si", 0.5, 0.6667, 0.5018], ["Si", 0.5, 0.1667, 0.5018], ["Si", 0.6667, 0.5, 0.5018], ["Si", 0.8333, 0.8333, 0.5018], ["Si", 0.6667, 1.0, 0.5018], ["Si", 0.8333, 0.3333, 0.5018], ["Si", 0.0, 0.6667, 0.5018], ["Si", 0.0, 0.1667, 0.5018], ["C", 0.1667, 0.6667, 0.4876], ["C", 0.3333, 0.0, 0.4876], ["C", 0.1667, 0.1667, 0.4876], ["C", 0.3333, 0.5, 0.4876], ["C", 0.5, 0.8333, 0.4876], ["C", 0.5, 0.3333, 0.4876], ["C", 0.6667, 0.6667, 0.4876], ["C", 0.8333, 0.0, 0.4876], ["C", 0.6667, 0.1667, 0.4876], ["C", 0.8333, 0.5, 0.4876], ["C", 0.0, 0.8333, 0.4876], ["C", 0.0, 0.3333, 0.4876], ["Si", 0.1667, 0.6667, 0.4453], ["Si", 0.3333, 0.0, 0.4453], ["Si", 0.1667, 0.1667, 0.4453], ["Si", 0.3333, 0.5, 0.4453], ["Si", 0.5, 0.8333, 0.4453], ["Si", 0.5, 0.3333, 0.4453], ["Si", 0.6667, 0.6667, 0.4453], ["Si", 0.8333, 0.0, 0.4453], ["Si", 0.6667, 0.1667, 0.4453], ["Si", 0.8333, 0.5, 0.4453], ["Si", 0.0, 0.8333, 0.4453], ["Si", 0.0, 0.3333, 0.4453], ["C", 1.0, 0.5, 0.4313], ["C", 0.1667, 0.8333, 0.4313], ["C", 0.0, 0.0, 0.4313], ["C", 0.1667, 0.3333, 0.4313], ["C", 0.3333, 0.6667, 0.4313], ["C", 0.3333, 0.1667, 0.4313], ["C", 0.5, 0.5, 0.4313], ["C", 0.6667, 0.8333, 0.4313], ["C", 0.5, 1.0, 0.4313], ["C", 0.6667, 0.3333, 0.4313], ["C", 0.8333, 0.6667, 0.4313], ["C", 0.8333, 0.1667, 0.4313], ["Si", 1.0, 0.5, 0.3888], ["Si", 0.1667, 0.8333, 0.3888], ["Si", 0.0, 0.0, 0.3888], ["Si", 0.1667, 0.3333, 0.3888], ["Si", 0.3333, 0.6667, 0.3888], ["Si", 0.3333, 0.1667, 0.3888], ["Si", 0.5, 0.5, 0.3888], ["Si", 0.6667, 0.8333, 0.3888], ["Si", 0.5, 1.0, 0.3888], ["Si", 0.6667, 0.3333, 0.3888], ["Si", 0.8333, 0.6667, 0.3888], ["Si", 0.8333, 0.1667, 0.3888], ["C", 0.1667, 0.6667, 0.3747], ["C", 0.3333, 0.0, 0.3747], ["C", 0.1667, 0.1667, 0.3747], ["C", 0.3333, 0.5, 0.3747], ["C", 0.5, 0.8333, 0.3747], ["C", 0.5, 0.3333, 0.3747], ["C", 0.6667, 0.6667, 0.3747], ["C", 0.8333, 0.0, 0.3747], ["C", 0.6667, 0.1667, 0.3747], ["C", 0.8333, 0.5, 0.3747], ["C", 0.0, 0.8333, 0.3747], ["C", 0.0, 0.3333, 0.3747], ["H", 0.1667, 0.6667, 0.3507], ["H", 0.3333, 0.0, 0.3507], ["H", 0.1667, 0.1667, 0.3507], ["H", 0.3333, 0.5, 0.3507], ["H", 0.5, 0.8333, 0.3507], ["H", 0.5, 0.3333, 0.3507], ["H", 0.6667, 0.6667, 0.3507], ["H", 0.8333, 0.0, 0.3507], ["H", 0.6667, 0.1667, 0.3507], ["H", 0.8333, 0.5, 0.3507], ["H", 0.0, 0.8333, 0.3507], ["H", 0.0, 0.3333, 0.3507], ["Si", 0.9994, 0.4978, 0.0025], ["Si", 0.1621, 0.8383, 0.9986], ["Si", 0.9981, 0.9985, 0.001], ["Si", 0.1646, 0.332, 0.001], ["Si", 0.3365, 0.6671, 0.0], ["Si", 0.3309, 0.1685, 0.9994], ["Si", 0.4983, 0.4963, 0.9988], ["Si", 0.6573, 0.8268, 0.999], ["Si", 0.4967, 0.9994, 0.0003], ["Si", 0.6698, 0.3362, 0.9995], ["Si", 0.8331, 0.6641, 0.0005], ["Si", 0.8276, 0.1639, 0.9993], ["C", 0.1685, 0.671, 0.0122], ["C", 0.3297, 0.0004, 0.0132], ["C", 0.1641, 0.1657, 0.0146], ["C", 0.3327, 0.4992, 0.0141], ["C", 0.498, 0.8338, 0.0147], ["C", 0.5001, 0.3322, 0.0135], ["C", 0.6646, 0.6643, 0.0131], ["C", 0.8283, 0.9962, 0.0122], ["C", 0.6641, 0.1663, 0.0137], ["C", 0.8339, 0.4999, 0.0155], ["C", 0.9978, 0.8327, 0.0145], ["C", 0.9966, 0.329, 0.0145], ["Si", 0.1675, 0.6685, 0.056], ["Si", 0.3324, 1.0, 0.0561], ["Si", 0.1665, 0.1666, 0.0567], ["Si", 0.3336, 0.4999, 0.0565], ["Si", 0.4998, 0.8334, 0.0567], ["Si", 0.5001, 0.3332, 0.0561], ["Si", 0.6661, 0.6661, 0.056], ["Si", 0.8321, 0.9991, 0.0559], ["Si", 0.6663, 0.1668, 0.0563], ["Si", 0.833, 0.4998, 0.057], ["Si", 0.9999, 0.8331, 0.0567], ["Si", 0.999, 0.332, 0.0568], ["C", 0.1667, 0.5, 0.0705], ["C", 0.3333, 0.8333, 0.0705], ["C", 0.1667, 1.0, 0.0705], ["C", 0.3333, 0.3333, 0.0705], ["C", 0.5, 0.6667, 0.0705], ["C", 0.5, 0.1667, 0.0705], ["C", 0.6667, 0.5, 0.0705], ["C", 0.8333, 0.8333, 0.0705], ["C", 0.6667, 1.0, 0.0705], ["C", 0.8333, 0.3333, 0.0705], ["C", 0.0, 0.6667, 0.0705], ["C", 0.0, 0.1667, 0.0705], ["Si", 0.1667, 0.5, 0.113], ["Si", 0.3333, 0.8333, 0.113], ["Si", 0.1667, 1.0, 0.113], ["Si", 0.3333, 0.3333, 0.113], ["Si", 0.5, 0.6667, 0.113], ["Si", 0.5, 0.1667, 0.113], ["Si", 0.6667, 0.5, 0.113], ["Si", 0.8333, 0.8333, 0.113], ["Si", 0.6667, 1.0, 0.113], ["Si", 0.8333, 0.3333, 0.113], ["Si", 0.0, 0.6667, 0.113], ["Si", 0.0, 0.1667, 0.113], ["C", 0.1667, 0.6667, 0.1271], ["C", 0.3333, 0.0, 0.1271], ["C", 0.1667, 0.1667, 0.1271], ["C", 0.3333, 0.5, 0.1271], ["C", 0.5, 0.8333, 0.1271], ["C", 0.5, 0.3333, 0.1271], ["C", 0.6667, 0.6667, 0.1271], ["C", 0.8333, 0.0, 0.1271], ["C", 0.6667, 0.1667, 0.1271], ["C", 0.8333, 0.5, 0.1271], ["C", 0.0, 0.8333, 0.1271], ["C", 0.0, 0.3333, 0.1271], ["Si", 0.1667, 0.6667, 0.1695], ["Si", 0.3333, 0.0, 0.1695], ["Si", 0.1667, 0.1667, 0.1695], ["Si", 0.3333, 0.5, 0.1695], ["Si", 0.5, 0.8333, 0.1695], ["Si", 0.5, 0.3333, 0.1695], ["Si", 0.6667, 0.6667, 0.1695], ["Si", 0.8333, 0.0, 0.1695], ["Si", 0.6667, 0.1667, 0.1695], ["Si", 0.8333, 0.5, 0.1695], ["Si", 0.0, 0.8333, 0.1695], ["Si", 0.0, 0.3333, 0.1695], ["C", 1.0, 0.5, 0.1835], ["C", 0.1667, 0.8333, 0.1835], ["C", 0.0, 0.0, 0.1835], ["C", 0.1667, 0.3333, 0.1835], ["C", 0.3333, 0.6667, 0.1835], ["C", 0.3333, 0.1667, 0.1835], ["C", 0.5, 0.5, 0.1835], ["C", 0.6667, 0.8333, 0.1835], ["C", 0.5, 1.0, 0.1835], ["C", 0.6667, 0.3333, 0.1835], ["C", 0.8333, 0.6667, 0.1835], ["C", 0.8333, 0.1667, 0.1835], ["Si", 1.0, 0.5, 0.2259], ["Si", 0.1667, 0.8333, 0.2259], ["Si", 0.0, 0.0, 0.2259], ["Si", 0.1667, 0.3333, 0.2259], ["Si", 0.3333, 0.6667, 0.2259], ["Si", 0.3333, 0.1667, 0.2259], ["Si", 0.5, 0.5, 0.2259], ["Si", 0.6667, 0.8333, 0.2259], ["Si", 0.5, 1.0, 0.2259], ["Si", 0.6667, 0.3333, 0.2259], ["Si", 0.8333, 0.6667, 0.2259], ["Si", 0.8333, 0.1667, 0.2259], ["C", 0.1667, 0.6667, 0.2401], ["C", 0.3333, 0.0, 0.2401], ["C", 0.1667, 0.1667, 0.2401], ["C", 0.3333, 0.5, 0.2401], ["C", 0.5, 0.8333, 0.2401], ["C", 0.5, 0.3333, 0.2401], ["C", 0.6667, 0.6667, 0.2401], ["C", 0.8333, 0.0, 0.2401], ["C", 0.6667, 0.1667, 0.2401], ["C", 0.8333, 0.5, 0.2401], ["C", 0.0, 0.8333, 0.2401], ["C", 0.0, 0.3333, 0.2401], ["H", 0.1667, 0.6667, 0.2641], ["H", 0.3333, 0.0, 0.2641], ["H", 0.1667, 0.1667, 0.2641], ["H", 0.3333, 0.5, 0.2641], ["H", 0.5, 0.8333, 0.2641], ["H", 0.5, 0.3333, 0.2641], ["H", 0.6667, 0.6667, 0.2641], ["H", 0.8333, 0.0, 0.2641], ["H", 0.6667, 0.1667, 0.2641], ["H", 0.8333, 0.5, 0.2641], ["H", 0.0, 0.8333, 0.2641], ["H", 0.0, 0.3333, 0.2641], ["O", 0.8321, 0.1828, 0.6514], ["Hf", 0.2778, 0.3258, 0.7354], ["O", 0.4853, 0.339, 0.7347], ["O", 0.1589, 0.3474, 0.652], ["O", 0.4297, 0.0493, 0.8224], ["O", 0.6395, 0.1115, 0.9233], ["O", 0.5018, 0.3685, 0.8317], ["B", 0.5032, 0.0134, 0.9339], ["O", 0.1107, 0.4763, 0.6915], ["B", 0.7078, 0.066, 0.7767], ["O", 0.309, 0.4508, 0.6953], ["O", 0.6202, 0.8026, 0.9627], ["B", 0.9501, 0.1458, 0.867], ["O", 0.573, 0.0476, 0.7831], ["O", 0.0038, 0.4915, 0.9661], ["O", 0.1136, 0.6044, 0.9168], ["O", 0.3566, 0.6668, 0.9629], ["B", 0.4897, 0.7213, 0.9475], ["O", 0.6625, 0.2138, 0.862], ["B", 0.7737, 0.1921, 0.9361], ["Hf", 0.3551, 0.3326, 0.9336], ["O", 0.4882, 0.7022, 0.9179], ["O", 0.3189, 0.1631, 0.6533], ["B", 0.0856, 0.9451, 0.9485], ["O", 0.0028, 0.8197, 0.8232], ["B", 0.7317, 0.4981, 0.6679], ["Hf", 0.0993, 0.4213, 0.9307], ["O", 0.5447, 0.2531, 0.7894], ["Hf", 0.6607, 0.564, 0.7359], ["O", 0.3732, 0.685, 0.8717], ["O", 0.8298, 0.2885, 0.6968], ["B", 0.0382, 0.0096, 0.8931], ["O", 0.4843, 0.989, 0.9642], ["O", 0.1666, 0.3344, 0.9641], ["O", 0.8446, 0.7123, 0.7536], ["O", 0.9217, 0.6715, 0.9016], ["O", 0.8255, 0.1605, 0.7928], ["O", 0.0135, 0.9403, 0.8667], ["O", 0.6586, 0.04, 0.6883], ["O", 0.3173, 0.1725, 0.963], ["Hf", 0.1815, 0.8066, 0.9057], ["Hf", 0.0801, 0.5242, 0.7619], ["B", 0.0747, 0.786, 0.6782], ["O", 0.6067, 0.5035, 0.7893], ["O", 0.6776, 0.3675, 0.6517], ["O", 0.706, 0.4581, 0.9049], ["Hf", 0.6071, 0.6094, 0.831], ["O", 0.6446, 0.8132, 0.6521], ["B", 0.5251, 0.2471, 0.7204], ["O", 0.8474, 0.657, 0.9642], ["O", 0.0989, 0.9611, 0.917], ["O", 0.1605, 0.8325, 0.8636], ["O", 0.9973, 0.5117, 0.6495], ["O", 0.4894, 0.485, 0.9622], ["B", 0.0865, 0.0277, 0.775], ["B", 0.9104, 0.8698, 0.8134], ["O", 0.183, 0.1736, 0.7734], ["O", 0.8793, 0.3153, 0.9212], ["B", 0.4027, 0.6542, 0.7387], ["B", 0.5488, 0.3699, 0.802], ["O", 0.1561, 0.8332, 0.6521], ["B", 0.9907, 0.7711, 0.7589], ["O", 0.5766, 0.9694, 0.848], ["O", 0.8165, 0.1565, 0.9625], ["O", 0.9049, 0.9956, 0.7012], ["O", 0.6947, 0.3543, 0.9633], ["O", 0.0068, 0.1169, 0.8949], ["O", 0.438, 0.6311, 0.8235], ["B", 0.055, 0.5501, 0.6774], ["O", 0.0698, 0.4434, 0.8021], ["Hf", 0.4891, 0.6464, 0.6772], ["O", 0.084, 0.923, 0.7584], ["Hf", 0.5737, 0.3286, 0.8706], ["O", 0.7512, 0.555, 0.8575], ["O", 0.4691, 0.7559, 0.7155], ["O", 0.7181, 0.9821, 0.7551], ["Hf", 0.7025, 0.9171, 0.7142], ["O", 0.0586, 0.6641, 0.6921], ["O", 0.4478, 0.1672, 0.6962], ["B", 0.4674, 0.6576, 0.8882], ["O", 0.3871, 0.9386, 0.9155], ["O", 0.6398, 0.24, 0.7313], ["O", 0.1125, 0.3422, 0.7524], ["O", 0.6668, 0.7076, 0.7063], ["O", 0.7149, 0.4946, 0.6978], ["B", 0.6846, 0.0987, 0.8592], ["O", 0.8822, 0.4108, 0.7431], ["B", 0.33, 0.1709, 0.6844], ["Hf", 0.034, 0.2475, 0.7975], ["O", 0.0327, 0.2086, 0.8431], ["O", 0.2331, 0.18, 0.7027], ["O", 0.5467, 0.6043, 0.8757], ["O", 0.8083, 0.6298, 0.6518], ["O", 0.4505, 0.5531, 0.7447], ["B", 0.9756, 0.9544, 0.6822], ["O", 0.022, 0.8621, 0.6922], ["O", 0.0093, 0.9928, 0.9639], ["O", 0.1447, 0.8624, 0.9601], ["O", 0.05, 0.6912, 0.7659], ["O", 0.9948, 0.9978, 0.6524], ["B", 0.4508, 0.9379, 0.8327], ["O", 0.4987, 0.5006, 0.6505], ["O", 0.2899, 0.6448, 0.7529], ["O", 0.2475, 0.4044, 0.9096], ["O", 0.9754, 0.9962, 0.7963], ["O", 0.4185, 0.2588, 0.9], ["O", 0.7697, 0.8015, 0.8203], ["B", 0.5168, 0.1189, 0.7982], ["B", 0.1889, 0.4217, 0.6784], ["B", 0.3851, 0.6986, 0.8405], ["O", 0.3532, 0.7975, 0.8279], ["B", 0.8007, 0.5775, 0.8861], ["O", 0.3415, 0.6661, 0.6514], ["Hf", 0.8571, 0.5127, 0.9381], ["B", 0.768, 0.1692, 0.679], ["O", 0.8068, 0.1028, 0.8697], ["B", 0.0617, 0.8604, 0.8508], ["B", 0.7855, 0.3154, 0.724]]}, "structure_after_r2scan": {"lattice_angstrom": [[9.228, 5.328, 0.0], [-9.228, 5.328, 0.0], [0.0, 0.0, 44.577]], "sites_fractional": [["Si", 0.0001, 0.5005, 0.6137], ["Si", 0.163, 0.83, 0.6152], ["Si", 0.9994, 0.9994, 0.6162], ["Si", 0.1662, 0.3362, 0.6157], ["Si", 0.333, 0.6656, 0.6151], ["Si", 0.3333, 0.169, 0.6166], ["Si", 0.5001, 0.5001, 0.6144], ["Si", 0.6675, 0.8321, 0.6154], ["Si", 0.4991, 0.9999, 0.6079], ["Si", 0.669, 0.3412, 0.615], ["Si", 0.8294, 0.6606, 0.6147], ["Si", 0.8341, 0.167, 0.6153], ["C", 0.168, 0.6676, 0.6006], ["C", 0.3309, 0.9998, 0.6017], ["C", 0.1664, 0.1675, 0.6022], ["C", 0.3327, 0.4998, 0.6005], ["C", 0.5004, 0.8338, 0.6006], ["C", 0.4989, 0.3322, 0.601], ["C", 0.6669, 0.6667, 0.6002], ["C", 0.8332, 0.0, 0.6015], ["C", 0.6663, 0.1695, 0.6018], ["C", 0.8347, 0.4997, 0.5992], ["C", 0.9974, 0.8314, 0.6016], ["C", 0.9992, 0.3328, 0.6007], ["Si", 0.1666, 0.6664, 0.5585], ["Si", 0.3323, 0.9999, 0.558], ["Si", 0.1667, 0.1674, 0.5592], ["Si", 0.3327, 0.4994, 0.5586], ["Si", 0.5, 0.8327, 0.5577], ["Si", 0.4995, 0.3334, 0.5587], ["Si", 0.6672, 0.6668, 0.5584], ["Si", 0.8339, 0.9997, 0.5589], ["Si", 0.6671, 0.1678, 0.558], ["Si", 0.8334, 0.5002, 0.5579], ["Si", 0.9987, 0.8323, 0.5589], ["Si", 0.0003, 0.333, 0.5586], ["C", 0.1667, 0.5, 0.5443], ["C", 0.3333, 0.8333, 0.5443], ["C", 0.1667, 1.0, 0.5443], ["C", 0.3333, 0.3333, 0.5443], ["C", 0.5, 0.6667, 0.5443], ["C", 0.5, 0.1667, 0.5443], ["C", 0.6667, 0.5, 0.5443], ["C", 0.8333, 0.8333, 0.5443], ["C", 0.6667, 1.0, 0.5443], ["C", 0.8333, 0.3333, 0.5443], ["C", 0.0, 0.6667, 0.5443], ["C", 0.0, 0.1667, 0.5443], ["Si", 0.1667, 0.5, 0.5018], ["Si", 0.3333, 0.8333, 0.5018], ["Si", 0.1667, 1.0, 0.5018], ["Si", 0.3333, 0.3333, 0.5018], ["Si", 0.5, 0.6667, 0.5018], ["Si", 0.5, 0.1667, 0.5018], ["Si", 0.6667, 0.5, 0.5018], ["Si", 0.8333, 0.8333, 0.5018], ["Si", 0.6667, 1.0, 0.5018], ["Si", 0.8333, 0.3333, 0.5018], ["Si", 0.0, 0.6667, 0.5018], ["Si", 0.0, 0.1667, 0.5018], ["C", 0.1667, 0.6667, 0.4876], ["C", 0.3333, 0.0, 0.4876], ["C", 0.1667, 0.1667, 0.4876], ["C", 0.3333, 0.5, 0.4876], ["C", 0.5, 0.8333, 0.4876], ["C", 0.5, 0.3333, 0.4876], ["C", 0.6667, 0.6667, 0.4876], ["C", 0.8333, 0.0, 0.4876], ["C", 0.6667, 0.1667, 0.4876], ["C", 0.8333, 0.5, 0.4876], ["C", 0.0, 0.8333, 0.4876], ["C", 0.0, 0.3333, 0.4876], ["Si", 0.1667, 0.6667, 0.4453], ["Si", 0.3333, 0.0, 0.4453], ["Si", 0.1667, 0.1667, 0.4453], ["Si", 0.3333, 0.5, 0.4453], ["Si", 0.5, 0.8333, 0.4453], ["Si", 0.5, 0.3333, 0.4453], ["Si", 0.6667, 0.6667, 0.4453], ["Si", 0.8333, 0.0, 0.4453], ["Si", 0.6667, 0.1667, 0.4453], ["Si", 0.8333, 0.5, 0.4453], ["Si", 0.0, 0.8333, 0.4453], ["Si", 0.0, 0.3333, 0.4453], ["C", 1.0, 0.5, 0.4313], ["C", 0.1667, 0.8333, 0.4313], ["C", 0.0, 0.0, 0.4313], ["C", 0.1667, 0.3333, 0.4313], ["C", 0.3333, 0.6667, 0.4313], ["C", 0.3333, 0.1667, 0.4313], ["C", 0.5, 0.5, 0.4313], ["C", 0.6667, 0.8333, 0.4313], ["C", 0.5, 1.0, 0.4313], ["C", 0.6667, 0.3333, 0.4313], ["C", 0.8333, 0.6667, 0.4313], ["C", 0.8333, 0.1667, 0.4313], ["Si", 1.0, 0.5, 0.3888], ["Si", 0.1667, 0.8333, 0.3888], ["Si", 0.0, 0.0, 0.3888], ["Si", 0.1667, 0.3333, 0.3888], ["Si", 0.3333, 0.6667, 0.3888], ["Si", 0.3333, 0.1667, 0.3888], ["Si", 0.5, 0.5, 0.3888], ["Si", 0.6667, 0.8333, 0.3888], ["Si", 0.5, 1.0, 0.3888], ["Si", 0.6667, 0.3333, 0.3888], ["Si", 0.8333, 0.6667, 0.3888], ["Si", 0.8333, 0.1667, 0.3888], ["C", 0.1667, 0.6667, 0.3747], ["C", 0.3333, 0.0, 0.3747], ["C", 0.1667, 0.1667, 0.3747], ["C", 0.3333, 0.5, 0.3747], ["C", 0.5, 0.8333, 0.3747], ["C", 0.5, 0.3333, 0.3747], ["C", 0.6667, 0.6667, 0.3747], ["C", 0.8333, 0.0, 0.3747], ["C", 0.6667, 0.1667, 0.3747], ["C", 0.8333, 0.5, 0.3747], ["C", 0.0, 0.8333, 0.3747], ["C", 0.0, 0.3333, 0.3747], ["H", 0.1667, 0.6667, 0.3507], ["H", 0.3333, 0.0, 0.3507], ["H", 0.1667, 0.1667, 0.3507], ["H", 0.3333, 0.5, 0.3507], ["H", 0.5, 0.8333, 0.3507], ["H", 0.5, 0.3333, 0.3507], ["H", 0.6667, 0.6667, 0.3507], ["H", 0.8333, 0.0, 0.3507], ["H", 0.6667, 0.1667, 0.3507], ["H", 0.8333, 0.5, 0.3507], ["H", 0.0, 0.8333, 0.3507], ["H", 0.0, 0.3333, 0.3507], ["Si", 0.0031, 0.5014, 0.0014], ["Si", 0.1643, 0.8378, 0.9987], ["Si", 0.0003, 0.9988, 0.0007], ["Si", 0.167, 0.3338, 0.0008], ["Si", 0.3404, 0.6671, 0.9994], ["Si", 0.3315, 0.1677, 0.9996], ["Si", 0.4995, 0.4954, 0.0], ["Si", 0.6603, 0.8272, 0.9989], ["Si", 0.4994, 0.9999, 0.0002], ["Si", 0.6679, 0.3333, 0.0006], ["Si", 0.8332, 0.6654, 0.001], ["Si", 0.8306, 0.1651, 0.9994], ["C", 0.1719, 0.6717, 0.012], ["C", 0.3318, 0.0003, 0.0132], ["C", 0.165, 0.1664, 0.0145], ["C", 0.3342, 0.4997, 0.0145], ["C", 0.5003, 0.8343, 0.0143], ["C", 0.5001, 0.3309, 0.0143], ["C", 0.6656, 0.6648, 0.0137], ["C", 0.8307, 0.9969, 0.0121], ["C", 0.6662, 0.1658, 0.0141], ["C", 0.8352, 0.4999, 0.0151], ["C", 0.9995, 0.8329, 0.0146], ["C", 0.9988, 0.3318, 0.014], ["Si", 0.1683, 0.6685, 0.0559], ["Si", 0.3327, 0.9999, 0.056], ["Si", 0.1665, 0.1667, 0.0565], ["Si", 0.3337, 0.5001, 0.0565], ["Si", 0.5, 0.8332, 0.0564], ["Si", 0.4998, 0.3327, 0.0564], ["Si", 0.6662, 0.6662, 0.0562], ["Si", 0.8324, 0.999, 0.0558], ["Si", 0.6666, 0.1666, 0.0564], ["Si", 0.8334, 0.4997, 0.0568], ["Si", 0.0002, 0.8332, 0.0567], ["Si", 0.9993, 0.3326, 0.0564], ["C", 0.1667, 0.5, 0.0705], ["C", 0.3333, 0.8333, 0.0705], ["C", 0.1667, 1.0, 0.0705], ["C", 0.3333, 0.3333, 0.0705], ["C", 0.5, 0.6667, 0.0705], ["C", 0.5, 0.1667, 0.0705], ["C", 0.6667, 0.5, 0.0705], ["C", 0.8333, 0.8333, 0.0705], ["C", 0.6667, 1.0, 0.0705], ["C", 0.8333, 0.3333, 0.0705], ["C", 0.0, 0.6667, 0.0705], ["C", 0.0, 0.1667, 0.0705], ["Si", 0.1667, 0.5, 0.113], ["Si", 0.3333, 0.8333, 0.113], ["Si", 0.1667, 1.0, 0.113], ["Si", 0.3333, 0.3333, 0.113], ["Si", 0.5, 0.6667, 0.113], ["Si", 0.5, 0.1667, 0.113], ["Si", 0.6667, 0.5, 0.113], ["Si", 0.8333, 0.8333, 0.113], ["Si", 0.6667, 1.0, 0.113], ["Si", 0.8333, 0.3333, 0.113], ["Si", 0.0, 0.6667, 0.113], ["Si", 0.0, 0.1667, 0.113], ["C", 0.1667, 0.6667, 0.1271], ["C", 0.3333, 0.0, 0.1271], ["C", 0.1667, 0.1667, 0.1271], ["C", 0.3333, 0.5, 0.1271], ["C", 0.5, 0.8333, 0.1271], ["C", 0.5, 0.3333, 0.1271], ["C", 0.6667, 0.6667, 0.1271], ["C", 0.8333, 0.0, 0.1271], ["C", 0.6667, 0.1667, 0.1271], ["C", 0.8333, 0.5, 0.1271], ["C", 0.0, 0.8333, 0.1271], ["C", 0.0, 0.3333, 0.1271], ["Si", 0.1667, 0.6667, 0.1695], ["Si", 0.3333, 0.0, 0.1695], ["Si", 0.1667, 0.1667, 0.1695], ["Si", 0.3333, 0.5, 0.1695], ["Si", 0.5, 0.8333, 0.1695], ["Si", 0.5, 0.3333, 0.1695], ["Si", 0.6667, 0.6667, 0.1695], ["Si", 0.8333, 0.0, 0.1695], ["Si", 0.6667, 0.1667, 0.1695], ["Si", 0.8333, 0.5, 0.1695], ["Si", 0.0, 0.8333, 0.1695], ["Si", 0.0, 0.3333, 0.1695], ["C", 1.0, 0.5, 0.1835], ["C", 0.1667, 0.8333, 0.1835], ["C", 0.0, 0.0, 0.1835], ["C", 0.1667, 0.3333, 0.1835], ["C", 0.3333, 0.6667, 0.1835], ["C", 0.3333, 0.1667, 0.1835], ["C", 0.5, 0.5, 0.1835], ["C", 0.6667, 0.8333, 0.1835], ["C", 0.5, 1.0, 0.1835], ["C", 0.6667, 0.3333, 0.1835], ["C", 0.8333, 0.6667, 0.1835], ["C", 0.8333, 0.1667, 0.1835], ["Si", 1.0, 0.5, 0.2259], ["Si", 0.1667, 0.8333, 0.2259], ["Si", 0.0, 0.0, 0.2259], ["Si", 0.1667, 0.3333, 0.2259], ["Si", 0.3333, 0.6667, 0.2259], ["Si", 0.3333, 0.1667, 0.2259], ["Si", 0.5, 0.5, 0.2259], ["Si", 0.6667, 0.8333, 0.2259], ["Si", 0.5, 1.0, 0.2259], ["Si", 0.6667, 0.3333, 0.2259], ["Si", 0.8333, 0.6667, 0.2259], ["Si", 0.8333, 0.1667, 0.2259], ["C", 0.1667, 0.6667, 0.2401], ["C", 0.3333, 0.0, 0.2401], ["C", 0.1667, 0.1667, 0.2401], ["C", 0.3333, 0.5, 0.2401], ["C", 0.5, 0.8333, 0.2401], ["C", 0.5, 0.3333, 0.2401], ["C", 0.6667, 0.6667, 0.2401], ["C", 0.8333, 0.0, 0.2401], ["C", 0.6667, 0.1667, 0.2401], ["C", 0.8333, 0.5, 0.2401], ["C", 0.0, 0.8333, 0.2401], ["C", 0.0, 0.3333, 0.2401], ["H", 0.1667, 0.6667, 0.2641], ["H", 0.3333, 0.0, 0.2641], ["H", 0.1667, 0.1667, 0.2641], ["H", 0.3333, 0.5, 0.2641], ["H", 0.5, 0.8333, 0.2641], ["H", 0.5, 0.3333, 0.2641], ["H", 0.6667, 0.6667, 0.2641], ["H", 0.8333, 0.0, 0.2641], ["H", 0.6667, 0.1667, 0.2641], ["H", 0.8333, 0.5, 0.2641], ["H", 0.0, 0.8333, 0.2641], ["H", 0.0, 0.3333, 0.2641], ["O", 0.8297, 0.1739, 0.6509], ["Hf", 0.302, 0.3314, 0.7342], ["O", 0.5085, 0.3463, 0.7328], ["O", 0.1642, 0.3483, 0.6522], ["O", 0.4849, 0.0945, 0.8262], ["O", 0.6521, 0.1117, 0.923], ["O", 0.538, 0.3915, 0.8293], ["B", 0.5148, 0.0173, 0.9339], ["O", 0.1225, 0.483, 0.6914], ["B", 0.7293, 0.0658, 0.7782], ["O", 0.319, 0.4549, 0.6949], ["O", 0.6278, 0.7996, 0.9624], ["B", 0.9837, 0.1651, 0.8658], ["O", 0.6017, 0.0616, 0.7851], ["O", 0.0121, 0.5086, 0.9647], ["O", 0.1731, 0.6177, 0.9132], ["O", 0.3663, 0.6629, 0.9623], ["B", 0.4998, 0.7051, 0.9477], ["O", 0.6977, 0.2713, 0.8675], ["B", 0.7823, 0.1974, 0.9366], ["Hf", 0.354, 0.3326, 0.935], ["O", 0.5031, 0.6566, 0.9197], ["O", 0.3316, 0.1612, 0.6526], ["B", 0.0904, 0.9444, 0.9485], ["O", 0.0517, 0.8503, 0.8214], ["B", 0.7448, 0.5004, 0.6671], ["Hf", 0.1071, 0.4287, 0.9297], ["O", 0.5866, 0.2755, 0.788], ["Hf", 0.6854, 0.5721, 0.7343], ["O", 0.4399, 0.718, 0.8738], ["O", 0.8456, 0.2893, 0.6961], ["B", 0.0419, 0.0002, 0.8928], ["O", 0.4947, 0.9945, 0.9642], ["O", 0.1729, 0.3409, 0.9641], ["O", 0.8744, 0.7223, 0.75], ["O", 0.9546, 0.6659, 0.9044], ["O", 0.853, 0.1593, 0.7925], ["O", 0.0124, 0.919, 0.868], ["O", 0.6741, 0.0385, 0.6907], ["O", 0.3177, 0.1699, 0.9632], ["Hf", 0.1949, 0.8063, 0.9066], ["Hf", 0.0982, 0.5197, 0.7627], ["B", 0.0859, 0.7906, 0.6776], ["O", 0.6451, 0.5246, 0.7872], ["O", 0.6845, 0.3695, 0.6511], ["O", 0.716, 0.4941, 0.9059], ["Hf", 0.6495, 0.6296, 0.8287], ["O", 0.6491, 0.8161, 0.6513], ["B", 0.5448, 0.2506, 0.719], ["O", 0.8413, 0.6582, 0.9648], ["O", 0.1067, 0.9622, 0.9173], ["O", 0.1828, 0.8383, 0.8642], ["O", 0.0008, 0.5101, 0.6497], ["O", 0.4918, 0.4824, 0.9636], ["B", 0.125, 0.0321, 0.771], ["B", 0.9526, 0.8881, 0.8107], ["O", 0.2243, 0.1769, 0.7702], ["O", 0.8821, 0.3271, 0.923], ["B", 0.4209, 0.6557, 0.7388], ["B", 0.5874, 0.3907, 0.8004], ["O", 0.1654, 0.8348, 0.6514], ["B", 0.0178, 0.7728, 0.7569], ["O", 0.64, 0.0327, 0.8536], ["O", 0.825, 0.1601, 0.9627], ["O", 0.9214, 0.0036, 0.7019], ["O", 0.6832, 0.3437, 0.9641], ["O", 0.0113, 0.1081, 0.8933], ["O", 0.5012, 0.683, 0.8239], ["B", 0.0623, 0.5523, 0.6773], ["O", 0.0913, 0.4371, 0.8024], ["Hf", 0.4989, 0.6528, 0.6767], ["O", 0.1203, 0.9231, 0.7555], ["Hf", 0.5814, 0.3639, 0.8726], ["O", 0.7938, 0.5955, 0.8585], ["O", 0.4849, 0.7586, 0.7159], ["O", 0.7276, 0.972, 0.7572], ["Hf", 0.7193, 0.9167, 0.7159], ["O", 0.0667, 0.6678, 0.6914], ["O", 0.467, 0.1704, 0.6949], ["B", 0.4942, 0.6427, 0.8886], ["O", 0.4003, 0.9456, 0.9155], ["O", 0.6575, 0.2418, 0.7304], ["O", 0.1319, 0.3384, 0.7522], ["O", 0.6827, 0.7105, 0.7048], ["O", 0.7372, 0.4977, 0.6972], ["B", 0.7391, 0.1703, 0.8635], ["O", 0.9014, 0.4035, 0.7434], ["B", 0.3478, 0.1727, 0.6835], ["Hf", 0.0604, 0.2432, 0.7961], ["O", 0.0625, 0.1913, 0.841], ["O", 0.2531, 0.1841, 0.7018], ["O", 0.5464, 0.5665, 0.8735], ["O", 0.8161, 0.6324, 0.6512], ["O", 0.4714, 0.5565, 0.744], ["B", 0.9885, 0.9614, 0.6821], ["O", 0.037, 0.8702, 0.6914], ["O", 0.0125, 0.9911, 0.9637], ["O", 0.1479, 0.8601, 0.9602], ["O", 0.0652, 0.6853, 0.7664], ["O", 0.9992, 0.0004, 0.6522], ["B", 0.5126, 0.9903, 0.8384], ["O", 0.5059, 0.5043, 0.6505], ["O", 0.3073, 0.6425, 0.7534], ["O", 0.2365, 0.3832, 0.9086], ["O", 0.0084, 0.0033, 0.7907], ["O", 0.4302, 0.2682, 0.9021], ["O", 0.8128, 0.8197, 0.8183], ["B", 0.5579, 0.1449, 0.7996], ["B", 0.1981, 0.4252, 0.6783], ["B", 0.4521, 0.7459, 0.8433], ["O", 0.4201, 0.8487, 0.8337], ["B", 0.831, 0.5989, 0.8874], ["O", 0.3467, 0.6669, 0.6512], ["Hf", 0.8404, 0.504, 0.9409], ["B", 0.7787, 0.1659, 0.6796], ["O", 0.8771, 0.2004, 0.8694], ["B", 0.0847, 0.8651, 0.8509], ["B", 0.8034, 0.3143, 0.7237]]}, "definitions": "The barrier for holes is the channel's valence edge less the insulator's, and that for electrons is the insulator's conduction edge less the channel's. By our own rule, the glass's valence edge passes over one filled level for every 20 anions, which in oxides usually puts it 0.2 to 0.7 eV under the highest, and with nitrogen can put it further. Its conduction edge passes over up to as many empty levels that are spread over fewer than ten atoms.", "run_times": ["r²SCAN and HSE06 on the channel's crystal (8 atoms): 8 s on 16 vCPUs (Intel Xeon).", "melt, quench and vibrations of the glass with PET-MAD, 6 runs (114 atoms): 2,106 to 2,471 s each on 4 vCPUs (AMD EPYC).", "r²SCAN relaxation of the glass in the DFT code, 6 runs (114 atoms): 298 to 547 s each on 16 vCPUs (AMD EPYC).", "levels of the glass in the DFT code, once with HSE06 and twice with dielectric-dependent PBE0, 6 runs (114 atoms): 301 to 802 s each on 16 vCPUs (AMD EPYC, Intel Xeon).", "melt and quench of the insulator on the channel with PET-MAD, 10 runs (286 atoms): 1,224 to 2,469 s each on 16 vCPUs (AMD EPYC).", "r²SCAN relaxation of the stack in the DFT code, 10 runs (382 atoms): 281 to 512 s each on 16 vCPUs (Intel Xeon)."]}